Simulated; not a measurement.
{"formula": "Li3Mg2RuO6", "space_group": "C2/m", "property": "relaxed structure and formation energy", "method": {"name": "r²SCAN", "program": "dft", "known_error": "On oxides and halides in our tests, it missed measured formation enthalpies by 0.07 eV per atom and volumes by 1% on average. Its competing phases and elements may have used any of our builds. Put on one zero, their energies agreed within 0.13 meV per atom in nine of ten, but about one magnetic run in fifty ended in another state."}, "notes": ["A learned potential took the relaxation's first steps, and DFT finished it. No distortion of lower symmetry was looked for, except any that an order of spins or orbitals brings, so the crystal may be unstable against one.", "The hull is built from a list of measured and predicted phases of these elements, in the same method. Most of those were relaxed by a learned potential and then loosely by DFT, which in a few left the potential's cell as it was.", "In our tests the cohesive energies of 22 transition metals missed by 0.4 eV per atom on average, and a compound carries its elements' errors in proportion.", "A label such as Li1 counts that element's sites, in the structure's order.", "The formation energy is relative to bcc Li, hcp Mg, hcp Ru and O₂ molecules.", "Our list of phases has no other structure of this formula, so none was compared.", "A non-collinear magnetic order, of which none was calculated, may be lower.", "Its gap is called direct or indirect in the zone of the magnetic cell, which is twice as large as the crystal's primitive cell and folds its bands.", "The calculation leaves out spin–orbit coupling, which is strong on Ru, and can change or remove the moments, and with them the order and any gap.", "r²SCAN can choose the wrong magnetic order, or give one to a crystal that really has none."], "caution": "Some of these results are doubtful; see the notes after them.", "values": {"formation_energy_eV_per_atom": -2.2, "energy_above_hull_meV_per_atom": 0, "cohesive_energy_eV_per_atom": 4.82, "band_gap_eV": 1.49, "gap_is_direct": false, "least_direct_gap_eV": 1.58, "density_g_per_cm3": 4.04, "volume_Å3_per_atom": 9.12, "magnetic_order": "antiferromagnetic", "kind_of_order_is_decided_in_this_method": true, "net_moment_μB_per_formula_unit": 0.0, "dimensions_of_bonding": 3, "is_polar": false, "nearest_neighbours_Å": {"Ru–O": 1.96, "Mg–O": 2.07, "Li–O": 2.09}, "neighbours": {"Li1": "6 O (4 at 2.11 and 2 at 2.22 Å) [LiO₆ octahedron, angles 84 to 96°]", "Li2": "6 O (2 at 2.09, 2 at 2.11 and 2 at 2.24 Å) [LiO₆ octahedron, angles 84 to 95°]", "Mg": "6 O (4 at 2.07 and 2 at 2.08 Å) [MgO₆ octahedron, angles 83 to 94°]", "Ru": "6 O (2 at 1.96 and 4 at 1.97 Å) [RuO₆ octahedron]", "O1": "1 Ru at 1.96 Å, 2 Mg at 2.07 Å and 3 Li (2 at 2.09 and 1 at 2.22 Å)", "O2": "1 Ru at 1.97 Å, 2 Mg at 2.07 and 2.08 Å and 3 Li (2 at 2.11 and 1 at 2.24 Å)"}, "shortest_distances_of_other_pairs_Å": {"Li–Li": 2.87, "Li–Ru": 2.93, "Li–Mg": 2.95, "Mg–Mg": 2.96, "Mg–Ru": 2.96}, "lowest_mixture_of_other_formulas": [{"formula": "Li3RuO4", "space_group": "P2/c", "share_of_atoms": 0.667, "formation_energy_eV_per_atom": -1.808, "structure_is_from": "the Materials Project"}, {"formula": "MgO", "space_group": "Fm-3m", "share_of_atoms": 0.333, "formation_energy_eV_per_atom": -2.973, "structure_is_from": "the Materials Project"}], "energy_above_that_mixture_meV_per_atom": -4}, "structure": {"cell": {"a": 5.128, "b": 8.882, "c": 5.101, "beta": 109.62}, "sites": [["Li", "2a", 0, 0, 0], ["Li", "4g", 0, 0.3383, 0], ["Mg", "4h", 0, 0.1669, 0.5], ["Ru", "2d", 0, 0.5, 0.5], ["O", "4i", 0.2585, 0, 0.7282], ["O", "8j", 0.2351, 0.3413, 0.7308]], "relaxed_in": "r²SCAN", "before_relaxation": {"source": "a calculated one from the Alexandria database", "space_group": "C2/m", "cell": {"a": 5.192, "b": 8.992, "c": 5.182, "beta": 109.56}, "sites": [["Li", "2a", 0, 0, 0], ["Li", "4g", 0, 0.338, 0], ["Mg", "4h", 0, 0.1671, 0.5], ["Ru", "2d", 0, 0.5, 0.5], ["O", "4i", 0.2574, 0, 0.7277], ["O", "8j", 0.2357, 0.3409, 0.7309]]}}, "notes_on_the_results": {"notes": ["Through its 6 O, each Li shares edges with 6 Li, 4 Mg and 2 Ru, and corners with 4 Mg and 2 Ru. Through its 6 O, Mg shares edges with 6 Li, 3 Mg and 3 Ru, and corners with 6 Li. Through its 6 O, Ru shares edges with 6 Li and 6 Mg, and corners with 6 Li.", "Without a U, the gap in r²SCAN of a compound with moments on an open d shell can be several times too narrow."]}, "run_times": {"relaxation_and_ground_state": ["The learned potential PET-MAD, first guess at the structure, which DFT may not use (12 atoms): 14 s on 4 vCPUs (AMD EPYC).", "r²SCAN single point, 10 runs: from 7 s (12 atoms, 100 k-points, light settings) to 18 s (24 atoms, 50 k-points, spin-polarised, light settings) on 4 vCPUs, summing to 1.8 min.", "r²SCAN single point, 5 runs (spin-polarised): from 7 s (24 atoms, 64 k-points, light settings) to 15 s (24 atoms, 256 k-points) on 16 vCPUs, summing to 50 s.", "r²SCAN relaxation, 2 runs (spin-polarised, 6 steps): 9 s (12 atoms, 100 k-points) and 27 s (24 atoms, 256 k-points) on 16 vCPUs.", "r²SCAN single point with band energies, 2 runs (24 atoms, 256 k-points, spin-polarised): 17 s (bands at 19 k-points) and 19 s (bands at 78 k-points) on 16 vCPUs (AMD EPYC).", "Together these used 41 vCPU-minutes."]}}